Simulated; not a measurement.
{"formula": "Gd5Ru2O12", "space_group": "C2/m", "property": "refractive index and optical absorption", "method": {"name": "r²SCAN by independent particles, moved to HSE06's gap, without excitons, local fields, phonons or spin–orbit coupling", "program": "dft", "known_error": "We have no test on magnets, and in our tests on 54 other crystals with direct gaps over 1.2 eV, it missed the refractive index measured below the gap by 3% on average."}, "notes": ["In a magnet one shift for all transitions is crude, and those within an ion's own shell, which colour many such crystals, are missing. Its magnetic order, with its orbitals, has less symmetry than the given structure, and so adds to any difference between polarisations. Domains, or warmth, would average that part out. r²SCAN misplaces the f levels of Gd, so the transitions from or to them are unreliable.", "The onsets share the error of HSE06's gap. In our one test on a magnet of a 4d or 5d metal HSE06's gap was about 2 eV wider than the measured one, and in 44 magnetic insulators of 3d metals it missed by 0.7 eV on average.", "The remaining notes are on the crystal's structure and ground state.", "r²SCAN can choose the wrong magnetic order, or give one to a crystal that really has none."], "caution": "The crystal's structure or ground state is in some doubt; see the notes after the results.", "structure": {"cell": {"a": 12.471, "b": 5.847, "c": 7.428, "beta": 107.47}, "sites": [["Gd", "2a", 0, 0, 0], ["Gd", "4i", 0.304, 0, 0.1412], ["Gd", "4i", 0.3097, 0, 0.6697], ["Ru", "4h", 0, 0.2356, 0.5], ["O", "4i", 0.0003, 0, 0.6901], ["O", "4i", 0.4996, 0, 0.3228], ["O", "8j", 0.1538, 0.2507, 0.0756], ["O", "8j", 0.162, 0.2564, 0.5811]], "relaxed_in": "r²SCAN", "starting_structure": "a calculated one from the Open Quantum Materials Database"}, "values": {"refractive_index_at_long_wavelengths": 2.32, "electronic_permittivity": 5.4, "refractive_index_at_589_nm": 2.72, "refractive_index_at_589_nm_by_polarisation": {"along c": 2.25, "perpendicular to the bc plane": 2.52, "along b": 3.28}, "birefringence_at_long_wavelengths": 0.31, "birefringence_at_589_nm": 1.029, "abbe_number": null, "onset_of_direct_absorption_at_1_per_μm_eV": 2.23, "onset_above_band_gap_eV": 0.12, "onset_of_direct_absorption_at_10_per_μm_eV": 2.29, "direct_absorption_at_589_nm_per_μm": 0, "efficiency_of_an_ideal_solar_cell_0.5_μm_thick_by_direct_absorption_percent": 17.2}, "ground_state": {"method": "r²SCAN", "program": "dft", "energy_above_hull_meV_per_atom": 0, "magnetic_order": "antiferromagnetic"}, "notes_on_the_results": {"notes": ["Every transition is moved up by 0.91 eV, which makes the least direct gap 2.11 eV, as in HSE06. That is also its band gap.", "The transition across r²SCAN's least direct gap is forbidden or nearly so: its Kane energy 2|p|²/m is under 0.01 eV. No transition at that point up to 3.0 eV higher has a mean Kane energy of 1 eV.", "Some polarisation reaches 1 per μm at 2.20 eV, and at 2.58 eV all of them do, a spread of 0.38 eV.", "Up to 9 eV, the mean ε₂, smoothed, has peaks of 4.3 at 2.4 eV, 4.0 at 3.7 eV and 5.5 at 7.5 eV.", "The mean index doesn't rise from 656 nm to 486, where it is 2.55 and 1.97, so it has no Abbe number.", "Sunlight (AM1.5G) offers 12.3 mA/cm² above the band gap of 2.11 eV, of which a film 500 nm thick on a mirror, with no reflection at its front, absorbs 10.4. With only the radiative loss of a perfect absorber with that gap, a film's efficiency would be 17.2%.", "The remaining notes are on the crystal's structure and ground state.", "Without a U, the gap in r²SCAN of a compound with moments on an open d shell can be several times too narrow.", "The ground state leaves out spin–orbit coupling, which is strong on Ru, and can change or remove the moments, and with them the order and any gap."]}, "run_times": {"this_property": ["HSE06 single point with band energies (38 atoms, 18 k-points, bands at 4 k-points, spin-polarised): 14 min on 32 vCPUs (Intel Xeon).", "r²SCAN single point with independent-particle optics, 2 runs (38 atoms, 120 k-points, spin-polarised): 3.3 min (1 k-point for the optics, 189 empty bands) and 52 min (252 empty bands) on 16 vCPUs (AMD EPYC).", "Together these used 22 vCPU-hours."]}}